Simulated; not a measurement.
{"material": "amorphous Sn₇₄Hf₂₆ oxide", "nominal_atomic_percent": {"Hf": 8.67, "O": 66.67, "Sn": 24.67}, "how_its_cells_were_made": "The learned potential PET-MAD-S 1.6 cooled 6 melts of about 102 atoms (starting temperature 4000 to 4400 K) at 89 to 96 K/ps, with its pressure corrected to DFT's, to 45% of their starting temperature, and then to 300 K in a few ps. VASP, in r²SCAN+rVV10 without spin, then relaxed each glass's atoms and volume at 0 K. Springs kept the hot anions from pairing. So fast a quench leaves more disorder than a real glass has, and the composition may really crystallise or unmix.", "cell": "Number 4 of 6. One cell's values scatter about the glass's.", "atoms_in_the_cell": {"Hf": 9, "O": 68, "Sn": 25}, "structure": {"method": "A learned potential's quench, last relaxed in r²SCAN+rVV10 by our DFT code.", "cubic_cell_side_angstrom": 10.851, "positions_angstrom": {"Hf": [[5.0, 2.85, 10.03], [7.26, 9.11, 2.99], [4.56, 3.4, 6.87], [2.47, 5.24, 4.94], [2.51, 4.95, 0.95], [2.83, 5.73, 8.67], [0.87, 10.06, 4.7], [7.69, 3.78, 5.14], [2.78, 1.89, 4.3]], "O": [[8.56, 5.2, 0.93], [0.46, 1.09, 8.08], [8.71, 1.74, 6.91], [9.28, 4.78, 3.59], [4.09, 3.77, 4.82], [4.65, 1.01, 0.15], [4.22, 3.65, 0.87], [3.58, 7.8, 2.1], [9.44, 4.09, 6.16], [1.29, 3.5, 4.53], [9.63, 7.62, 10.48], [6.81, 5.57, 4.57], [7.44, 0.41, 3.13], [10.45, 10.65, 10.64], [2.95, 4.66, 6.86], [1.95, 1.17, 10.47], [1.53, 1.94, 2.58], [4.84, 9.02, 10.52], [10.02, 1.82, 1.54], [8.37, 9.73, 1.33], [5.59, 5.72, 1.95], [3.81, 7.26, 7.94], [4.46, 2.01, 3.0], [3.72, 6.12, 10.57], [2.16, 4.16, 9.98], [8.85, 1.98, 9.71], [0.61, 4.49, 1.69], [6.56, 6.99, 9.94], [7.59, 10.41, 9.88], [2.84, 10.74, 4.02], [6.57, 7.25, 7.22], [6.38, 4.36, 6.72], [3.81, 6.73, 5.16], [3.54, 2.45, 8.55], [1.47, 6.78, 0.51], [7.0, 1.84, 0.74], [5.31, 9.98, 2.55], [4.3, 9.42, 5.94], [0.57, 3.56, 7.6], [4.74, 4.63, 8.64], [6.65, 2.05, 5.31], [2.3, 9.94, 1.12], [5.9, 1.79, 8.26], [9.45, 2.25, 4.42], [5.73, 8.08, 4.0], [0.66, 5.91, 5.45], [3.9, 10.48, 8.34], [1.95, 9.21, 9.34], [2.01, 8.36, 4.03], [3.05, 5.0, 2.91], [9.88, 10.74, 5.64], [8.34, 7.31, 3.32], [7.79, 9.43, 4.93], [10.82, 7.03, 2.46], [0.98, 6.36, 8.24], [6.69, 4.01, 9.91], [6.98, 10.55, 6.95], [6.8, 7.85, 1.39], [0.32, 10.03, 2.68], [10.43, 8.48, 4.8], [1.19, 1.16, 5.4], [9.17, 6.81, 6.27], [3.95, 1.58, 6.05], [8.57, 5.24, 8.51], [1.2, 9.46, 6.78], [9.36, 9.42, 8.15], [6.87, 3.66, 3.05], [10.5, 4.54, 10.1]], "Sn": [[4.88, 4.02, 2.84], [10.43, 6.07, 0.62], [10.02, 6.61, 4.28], [7.86, 8.46, 10.58], [8.09, 0.68, 5.04], [8.64, 3.96, 10.12], [9.14, 8.84, 6.28], [1.53, 8.25, 2.01], [1.58, 2.51, 9.02], [0.27, 10.08, 8.77], [3.45, 10.38, 10.36], [4.99, 7.32, 0.65], [6.57, 5.63, 8.44], [7.73, 0.9, 8.39], [7.49, 5.64, 2.57], [3.94, 8.98, 3.81], [8.67, 0.69, 0.53], [10.34, 5.43, 7.36], [5.09, 0.24, 6.89], [5.71, 6.89, 5.55], [10.71, 3.19, 3.03], [10.58, 2.23, 6.3], [5.74, 0.95, 1.96], [0.86, 0.55, 1.28], [2.95, 8.9, 7.47]]}}, "density": {"method": "The volume that VASP's r²SCAN+rVV10 gave after the learned potential's quench.", "known_error": "It was 4% from the measured density (root mean square) in 45 oxide glasses and dense films.", "g_per_cm3": 7.36}, "thermal_conductivity": {"method": "Calculated by the harmonic theory of Allen and Feldman, in r²SCAN+rVV10 without spin, by our plane-wave PAW DFT code. That relaxed the cell's atoms again at its volume, to 0.003 eV/Å, and found its force constants by perturbation theory, at 500 eV and Γ. They were interpolated to 4×4×4 wavevectors, with the long-ranged forces of the Born charges. A mode's diffusivity sums its couplings to the others by the heat flux, and we gave that sum's delta function a Gaussian's standard deviation of 1.1 meV, which is four spacings of the lower half of the modes. The modes have Bose–Einstein statistics, and the structure is frozen at every temperature. Anharmonicity, the long free paths of sound waves, any electrons' heat and a film's interfaces are left out.", "known_error": "It usually reads low, and it failed its check on films. For about 55 bulk oxide glasses at room temperature, it gave a median 0.8 of the measured value, and 0.65 to 1.1 for eight in ten. About a quarter of those were measured as diffusivities, which we multiplied by our own heat capacities. For 19 oxide and nitride films the median was 0.8 too, but that range was 0.5 to 1.6, and it predicted the changes between one laboratory's films no better than assuming none. In–Zn and In–Ga–Zn oxides read 0.45 to 0.75, and no oxide of Hf or Zr could be checked. Other temperatures are nearly unchecked, and the cold values can be much lower still, as Si₃N₄'s was at 100 K.", "at_300_k_w_per_m_k": 0.82, "along_x_y_and_z_at_300_k_w_per_m_k": [0.827, 0.793, 0.839], "by_temperature_w_per_m_k": {"100 K": 0.429, "150 K": 0.578, "200 K": 0.686, "250 K": 0.764, "300 K": 0.82, "400 K": 0.89, "500 K": 0.929, "600 K": 0.952}}, "dielectric_response": {"method": "Perturbation theory in r²SCAN+rVV10 by our DFT code, on a shifted 2×2×2 mesh, with the ions' part from the harmonic modes at Γ. One soft mode can dominate that part in a cell.", "known_error": "These weren't themselves checked against measurements. In 356 oxide cells both constants were a median 2% above those of a method in VASP, whose static constant erred by about 25% against measured oxides. That one was 1.6 to 1.8 times too high for five of nine films with much La or Zr, and only 0.4 to 0.6 of the four highest measured constants, those of Nb₂O₅, SrTa₂O₆, LaLuO₃ and a bismuth borate.", "electronic_dielectric_constant": 4.33, "static_dielectric_constant": 17.1, "mean_born_charges_e": {"Hf": 5.0, "O": -2.19, "Sn": 4.17}}, "run_times": ["r²SCAN+rVV10 relaxation, perturbation theory with a field and Allen–Feldman sums in our DFT code (102 atoms): 604 s on 16 vCPUs (AMD EPYC)."]}